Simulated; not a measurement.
{"formula": "CuAuZn2", "space_group": "Fm-3m", "property": "electron–phonon coupling and superconductivity", "method": {"name": "An attempt at harmonic phonons and their coupling to the electrons by linear response in PBEsol, with spin–orbit coupling", "program": "dft", "known_error": "In our tests on 11 heavy superconductors it gave 0.4 to 3.4 times the measured transition temperatures, and typically 0.8 times."}, "notes": ["The second relaxation has no spin–orbit coupling.", "It's in PBEsol since we don't run r²SCAN's linear response with spin–orbit coupling.", "The remaining notes are on the crystal's structure and ground state.", "A real form can lie above another if it is made at high pressure or temperature. DFT can also misrank two forms, as r²SCAN puts rutile above anatase, and hcp Co above bcc."], "values": {"electron_phonon_coupling_lambda": null, "superconducting_temperature_K": null}, "structure": {"cell": {"a": 6.094}, "sites": [["Cu", "4a", 0, 0, 0], ["Au", "4b", 0.5, 0.5, 0.5], ["Zn", "8c", 0.25, 0.25, 0.25]], "relaxed_in": "r²SCAN", "starting_structure": "a measured one from the Crystallography Open Database"}, "ground_state": {"method": "r²SCAN", "program": "dft", "energy_above_hull_meV_per_atom": 15, "magnetic_order": "none"}, "notes_on_the_results": {"notes": ["No value is given. In PBEsol it has an imaginary harmonic phonon, of 3.6i meV at q = (0.67, 0.67, 0) in the reciprocal axes of the cell that is given. The crystal may distort, or be held by its atoms' own motion, or the functional may be wrong. A mode this small can also come from too few k-points. In that phonon, Zn has 47% of the atoms' mean square displacement, Au 27% and Cu 26%. Of the mean square motion between Zn and its nearest neighbours (Cu and Au), nearly all is across the bonds. For the linear response, the crystal was first relaxed again in PBEsol, where its volume is 1.5% smaller.", "The remaining notes are on the crystal's structure and ground state.", "The crystal lies 15 meV per atom above another structure of this formula, one from Alexandria in space group I-4m2."]}, "run_times": {"this_property": ["PBEsol single point (4 atoms, 6×6×6 k-mesh): 2 s on 4 vCPUs (AMD EPYC).", "PBEsol relaxation, 2 runs (4 atoms, 5 steps): 4 s (9×9×9 k-mesh) and 7 s (16×16×16 k-mesh) on 4 vCPUs (AMD EPYC).", "PBEsol+SOC DFPT electron–phonon coupling with its ground state, Boltzmann resistivity and Eliashberg equations, stopped early after an imaginary phonon (4 atoms, 9×9×9 k-mesh, 3×3×3 q-mesh): 82 s on 60 vCPUs (Intel Xeon).", "Together these used 83 vCPU-minutes."]}}